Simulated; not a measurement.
{"formula": "NiAl2Cl8", "space_group": "C2/c", "property": "effective masses", "method": {"name": "r²SCAN+U+rVV10 without spin–orbit coupling or phonons, as the bare bands' conductivity masses, averaged over each edge's carriers at 300 K", "program": "The DFT code and BoltzTraP2 26.3.1"}, "notes": ["A carrier's mass is the harmonic mean over directions.", "The distance to the next band is the least at one k-point, among the states within 0.1 eV of the edge.", "The moments are held in their order, which a real crystal may have lost at 300 K. Another order, even of nearly the same energy, can halve or double a heavy mass.", "Values are capped at 50 mₑ. A heavier mass is only rough, and the interpolation's noise can make it far too light.", "These masses can depend strongly on the U, and with the same U two codes differed by a quarter in one of our tests. Real carriers in such a crystal may hop as small polarons, which are left out.", "Coordinates of k are in the reciprocal axes of the conventional cell.", "The remaining notes are on the crystal's structure and ground state.", "In our tests on five chlorides and bromides, the gap in r²SCAN with a U was up to 1.5 eV too narrow.", "r²SCAN+U+rVV10 can choose the wrong magnetic order, or give one to a crystal that really has none."], "caution": "Some of these results are doubtful; see the notes after them.", "structure": {"cell": {"a": 16.759, "b": 7.471, "c": 11.476, "beta": 131.48}, "sites": [["Ni", "4e", 0, -0.0048, 0.25], ["Al", "8f", 0.0874, 0.251, 0.5342], ["Cl", "8f", 0.0721, 0.2248, 0.1924], ["Cl", "8f", 0.0861, 0.2424, 0.7218], ["Cl", "8f", 0.1561, 0.0112, 0.5229], ["Cl", "8f", 0.1628, 0.4877, 0.5546]], "relaxed_in": "r²SCAN+U+rVV10 (U = 2.4 eV on Ni)", "starting_structure": "a calculated one from the Materials Project"}, "values": {"electron_mass_mₑ": 49, "electron_masses_by_direction_mₑ": {"along b": 17, "at 3° from a": "over 50", "at 3° from the normal to the ab plane": "over 50"}, "electron_density_of_states_mass_mₑ": 20, "effective_density_of_conduction_states_at_300_K_per_cm3": 2.2e+21, "conduction_bottom_at": "zone-boundary point k = (0.5, 0.5, 0)", "distance_to_the_next_conduction_band_of_its_spin_eV": 0.0, "hole_mass_mₑ": 6.7, "hole_masses_by_direction_mₑ": {"at 9° from the normal to the ab plane": 5.5, "along b": 6.0, "at 9° from a": 9.9}, "hole_density_of_states_mass_mₑ": 6.3, "effective_density_of_valence_states_at_300_K_per_cm3": 4e+20, "valence_top_at": "Γ", "distance_to_the_next_valence_band_of_its_spin_eV": 0.0}, "ground_state": {"method": "r²SCAN+U+rVV10", "program": "dft", "energy_above_hull_meV_per_atom": 33, "magnetic_order": "antiferromagnetic", "kind_of_order_is_decided_in_this_method": false}, "notes_on_the_results": {"notes": ["Electrons, whose edge lies at the zone-boundary point k = (0.5, 0.5, 0): 16.6 mₑ along b, 1500 at 3° from a and 4900 at 3° from the normal to the ab plane, with a harmonic mean of 49.0. Their density-of-states mass, with all bands and valleys, is 19.8 mₑ. At the edge's own wavevector, the next band of its spin lies 0.07 eV higher. Among the states within 0.1 eV of the edge, that vertical distance falls to zero.", "The remaining notes are on the crystal's structure and ground state.", "Learned potentials relaxed some other structures of this formula and put them higher, and DFT didn't calculate them, so one may still be lower.", "The magnetic order is undecided, since the lowest states are too close to rank with confidence."], "on_the_method": {"known_error": "We have no test on magnets or on bands as narrow as its electrons' and holes', whose masses depend strongly on the functional and the U, and whose real carriers often hop as small polarons."}}, "run_times": {"this_property": ["r²SCAN+U+rVV10 single point with band energies, 6 runs (22 atoms, 75 k-points, spin-polarised): from 25 s (bands at 2 k-points) to 4.4 min (bands at 320 k-points) on 16 vCPUs (AMD EPYC), summing to 13 min.", "BoltzTraP2, band interpolation and Boltzmann transport (22 atoms, 22 bands, 319 irreducible k-points): 7 s on 4 vCPUs (AMD EPYC).", "Together these used 3.5 vCPU-hours."]}}